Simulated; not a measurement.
{"formula": "ZrTa3Ru4", "space_group": "Pmmm", "property": "plasma frequency and Fermi velocity", "method": {"name": "r²SCAN", "program": "The DFT code and BoltzTraP2 26.3.1", "known_error": "In our tests on 28 metals, its plasma frequencies missed the measured ones by 13% in the median and were mostly too high, most of all in the magnets Fe and FeSn, at 1.7 and 2.6 times the measured."}, "notes": ["BoltzTraP2 interpolated the bands from 1740 irreducible k-points. The sums over the Fermi surface are at 300 K, without spin–orbit coupling. The plasma frequency is Drude's, unscreened. All electrons are taken to have one mean free path λ, which isn't calculated. Correlations that make electrons heavier are left out.", "These are the figures of the magnetic order that is given, and can change much with that order.", "The remaining notes are on the crystal's structure and ground state.", "The magnetic orders were compared without spin–orbit coupling, which is strong on Ru, and can change which is lowest."], "caution": "The crystal's structure or ground state is in some doubt; see the notes after the results.", "structure": {"cell": {"a": 3.115, "b": 4.541, "c": 9.13}, "sites": [["Zr", "1a", 0, 0, 0], ["Ta", "1c", 0, 0, 0.5], ["Ta", "2r", 0, 0.5, 0.2485], ["Ru", "1f", 0.5, 0.5, 0], ["Ru", "1h", 0.5, 0.5, 0.5], ["Ru", "2s", 0.5, 0, 0.2657]], "relaxed_in": "r²SCAN", "starting_structure": "a calculated one from the Alexandria database"}, "values": {"plasma_frequency_eV": 4.48, "rms_fermi_velocity_1e5_m_per_s": 4.16, "resistivity_times_mean_free_path_1e-16_ohm_m2": 11.2, "lowest_plasma_frequency_eV": 3.8, "highest_plasma_frequency_eV": 4.97, "resistivity_times_mean_free_path_along_best_axis_1e-16_ohm_m2": 9.61, "resistivity_times_mean_free_path_along_worst_axis_1e-16_ohm_m2": 14.9, "spin_polarisation_of_current_percent": 7}, "ground_state": {"method": "r²SCAN", "program": "dft", "energy_above_hull_meV_per_atom": 76, "magnetic_order": "ferromagnetic", "kind_of_order_is_decided_in_this_method": false}, "notes_on_the_results": {"notes": ["The plasma frequency is 4.97 eV along a, 4.60 along b and 3.80 along c, with a root mean square of 4.48.", "The resistivity times λ is 9.61 × 10⁻¹⁶ Ω m² along a, 10.4 along b and 14.9 along c, with a harmonic mean of 11.2.", "The mean plasma frequency is 3.28 eV for the majority spin and 3.06 eV for the minority spin, which add in squares. In these sums the two spins have 0.48 and 0.24 states per eV and atom, with root-mean-square velocities of 3.73 and 4.91 × 10⁵ m/s. With one relaxation time, the current's spin polarisation is 7%, in favour of the majority spin.", "The remaining notes are on the crystal's structure and ground state.", "The magnetic order is undecided, since the lowest states are too close to rank with confidence. DFT often gives a metal weak moments that the real one lacks, so this one's may not be real."]}, "run_times": {"this_property": ["r²SCAN single point with band energies, 10 runs (8 atoms, 672 k-points, spin-polarised): from 12 s (bands at 264 k-points) to 55 s (bands at 330 k-points) on 16 vCPUs, summing to 4.6 min.", "BoltzTraP2, band interpolation and Boltzmann transport, 4 runs (8 atoms, 21 bands): from 18 s (115 irreducible k-points) to 28 s (1,740 irreducible k-points) on 4 vCPUs (Intel Xeon), summing to 89 s.", "Together these used 79 vCPU-minutes."]}}